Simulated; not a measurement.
{"guest": "Sb", "face": "Ni(100)", "about": "Sb in place of Ni, from the face inwards. That bears on whether it gathers at the face of a growing film of Ni, or is buried in it.", "method": "Plane-wave PAW DFT in VASP 6.6.1, with its usual datasets at 450 eV. rev-vdW-DF2 made the structures, from the proposals of the learned potential PET-MAD. RPBE, BEEF-vdW and r²SCAN+rVV10 are single points on those, with all lengths scaled to each one's own lattice. The face is an ideal one, in a small cell with no other defect, and energies are electronic unless they say otherwise. The slab is Ni63, 10.4 Å thick with its lowest 18 atoms held, in a cell of 0.55 nm² by 24 Å. Its k-mesh is 3×3 for structures and 5×5 for energies, which are extrapolated from a Gaussian smearing of 0.2 eV, and have a dipole correction. The slab is a ferromagnet in every run, and rev-vdW-DF2's nonlocal term has its form for spin. Against rev-vdW-DF2's, lengths are +1.8% in RPBE, +1.2% in BEEF-vdW, -0.6% in r²SCAN+rVV10. The guest is counted from SbH3 less 3/2 H2, in the gas, and the atom that it replaces from ferromagnetic solid Ni.", "search": "One Ni atom was replaced in each of 4 of its planes. At each site, PET-MAD relaxed 32 starts up to 1.5 Å off the site, and DFT the lowest one or two that stayed within 2.4 Å of it and left the other atoms on theirs. Any structure in which whole planes of the film had slid was set aside, even if lower, since these values are for the unfaulted film. The guest may be lower between the atoms, on top of the face, or where a neighbour has filled the site, none of which is sought here, and nor is any barrier.", "known_errors": ["Our check against measurements, mostly quoted ones, had only lone atoms in pure metals, with no halogen and only two on a lattice site. It added the interstitials' zero-point energies. For the deepest H's energy against the enthalpy of solution in the bulk, in 14 cases (H), rev-vdW-DF2 was off by a mean 0.11 eV (24% of their mean size), and by 21% in the changes between them, which met our mark. The first figure is 42% in RPBE, 52% in BEEF-vdW and 23% in r²SCAN+rVV10. For the face's state against the deepest, beside the enthalpy of segregation, in 15 cases (C, S, Si and H), rev-vdW-DF2 was off by a mean 0.29 eV (23% of their mean size), and by 56% in the changes between them, which missed our mark. The first figure is 25% in RPBE, 25% in BEEF-vdW and 30% in r²SCAN+rVV10. Those on a lattice site were off by 0.70 eV (50%) and 0.75 eV (79%), against measurements that we had marked beforehand as weak.", "In random samples, the differences between a case's states and tops moved by a mean 0.01 eV (1% of their mean size) and at most 0.10 eV, in 174 cases, with two more k-points each way in rev-vdW-DF2. Lone atoms' formation energies then moved by a mean 0.01 eV (1% of their mean size) and at most 0.14 eV, in 171 cases. The Bader charges' grid wasn't tested.", "Our DFT code, a second code with its own datasets, differed on the energies between states and tops by a mean 0.02 eV (1% of their mean size) and at most 0.14 eV, in 122 cases, and in r²SCAN+rVV10 by a mean 0.02 eV (1% of their mean size) and at most 0.15 eV, in 122 cases. It didn't repeat the formation energies.", "On lattice sites, a larger slab moved those differences in rev-vdW-DF2 by a mean 0.11 eV (13% of their mean size) and at most 0.53 eV, in 18 cases, and the formation energies by a mean 0.09 eV (5% of their mean size) and at most 0.59 eV, in 20 cases.", "Between the atoms, a larger slab moved those differences in rev-vdW-DF2 by a mean 0.08 eV (4% of their mean size) and at most 0.37 eV, in 9 cases, and the formation energies by a mean 0.05 eV (4% of their mean size) and at most 0.20 eV, in 9 cases.", "With three times the starts, on the same potential, 1 of 119 states and 1 of 15 tops were new or over 0.05 eV lower."], "sites": [{"site_under_the_outermost_atoms_Å": 0.0, "the_guest_lies": "in the site", "formation_energy_eV": {"rev-vdW-DF2": -3.43, "RPBE": -2.78, "BEEF-vdW": -3.14, "r²SCAN+rVV10": -3.45, "range": "0.67 eV, 21% of their mean size", "signs": "agree"}, "energy_over_that_at_5.2_Å_eV": {"rev-vdW-DF2": -1.9, "RPBE": -1.71, "BEEF-vdW": -1.67, "r²SCAN+rVV10": -2.19, "range": "0.52 eV, 28% of their mean size", "signs": "agree"}, "in_rev-vdW-DF2": {"move_off_the_site_Å": 0.51, "height_over_the_clean_face's_outermost_atoms_Å": 0.51, "nearest_neighbours_Å": {"Ni": [2.55, 2.56, 2.56, 2.56, 2.8, 2.8, 2.81, 2.81]}, "bader_charge_e": 0.26, "largest_move_of_a_film_atom_Å": 0.05, "change_of_the_cell's_moment_μB": -2.2, "it_and_its_neighbours_Å": "Sb 0.00 0.00 0.51; Ni -2.50 0.00 0.02; Ni 0.01 -2.51 0.02; Ni 0.01 2.51 0.02; Ni 2.51 0.00 0.02; Ni -1.22 -1.23 -1.69; Ni -1.22 1.23 -1.69; Ni 1.24 -1.23 -1.69; Ni 1.24 1.23 -1.69"}}, {"site_under_the_outermost_atoms_Å": 1.7, "the_guest_lies": "in the site", "formation_energy_eV": {"rev-vdW-DF2": -1.42, "RPBE": -0.95, "BEEF-vdW": -1.36, "r²SCAN+rVV10": -1.11, "range": "0.47 eV, 39% of their mean size", "signs": "agree"}, "energy_over_that_at_5.2_Å_eV": {"rev-vdW-DF2": 0.11, "RPBE": 0.12, "BEEF-vdW": 0.11, "r²SCAN+rVV10": 0.16, "range": "0.05 eV, 40% of their mean size", "signs": "agree"}, "in_rev-vdW-DF2": {"move_off_the_site_Å": 0.1, "height_over_the_clean_face's_outermost_atoms_Å": -1.59, "nearest_neighbours_Å": {"Ni": [2.52, 2.52, 2.52, 2.52, 2.53, 2.53, 2.53, 2.53, 2.59, 2.59, 2.59, 2.59]}, "bader_charge_e": 0.51, "largest_move_of_a_film_atom_Å": 0.18, "change_of_the_cell's_moment_μB": -3.4, "it_and_its_neighbours_Å": "Sb 0.00 0.00 -1.59; Ni 2.52 0.00 -1.65; Ni 0.00 2.52 -1.65; Ni 0.00 -2.52 -1.65; Ni -2.52 0.00 -1.65; Ni 1.30 1.30 0.15; Ni -1.30 1.30 0.15; Ni 1.30 -1.30 0.15; Ni -1.30 -1.30 0.15; Ni -1.26 -1.26 -3.47; Ni 1.26 -1.26 -3.47; Ni 1.26 1.26 -3.47; Ni -1.26 1.26 -3.47"}}, {"site_under_the_outermost_atoms_Å": 3.4, "the_guest_lies": "in the site", "formation_energy_eV": {"rev-vdW-DF2": -1.52, "RPBE": -1.05, "BEEF-vdW": -1.45, "r²SCAN+rVV10": -1.25, "range": "0.47 eV, 36% of their mean size", "signs": "agree"}, "energy_over_that_at_5.2_Å_eV": {"rev-vdW-DF2": 0.01, "RPBE": 0.02, "BEEF-vdW": 0.02, "r²SCAN+rVV10": 0.01, "range": "0.01 eV, of values near zero", "signs": "too near zero to tell"}, "in_rev-vdW-DF2": {"move_off_the_site_Å": 0.06, "height_over_the_clean_face's_outermost_atoms_Å": -3.39, "nearest_neighbours_Å": {"Ni": [2.52, 2.52, 2.52, 2.52, 2.56, 2.56, 2.56, 2.56, 2.57, 2.57, 2.57, 2.57]}, "bader_charge_e": 0.47, "largest_move_of_a_film_atom_Å": 0.16, "change_of_the_cell's_moment_μB": -3.0, "it_and_its_neighbours_Å": "Sb 0.00 0.00 -3.39; Ni 2.52 0.00 -3.38; Ni 0.00 2.52 -3.38; Ni -2.52 0.00 -3.38; Ni 0.00 -2.52 -3.38; Ni 1.27 -1.27 -5.21; Ni 1.27 1.27 -5.21; Ni -1.27 -1.27 -5.21; Ni -1.27 1.27 -5.21; Ni -1.27 1.27 -1.54; Ni 1.27 -1.27 -1.54; Ni 1.27 1.27 -1.54; Ni -1.27 -1.27 -1.54"}}, {"site_under_the_outermost_atoms_Å": 5.2, "the_guest_lies": "in the site", "formation_energy_eV": {"rev-vdW-DF2": -1.53, "RPBE": -1.07, "BEEF-vdW": -1.47, "r²SCAN+rVV10": -1.26, "range": "0.46 eV, 35% of their mean size", "signs": "agree"}, "in_rev-vdW-DF2": {"move_off_the_site_Å": 0.07, "height_over_the_clean_face's_outermost_atoms_Å": -5.13, "nearest_neighbours_Å": {"Ni": [2.52, 2.52, 2.52, 2.52, 2.56, 2.56, 2.56, 2.56, 2.56, 2.56, 2.56, 2.56]}, "bader_charge_e": 0.48, "largest_move_of_a_film_atom_Å": 0.16, "change_of_the_cell's_moment_μB": -2.9, "it_and_its_neighbours_Å": "Sb 0.00 0.00 -5.13; Ni 0.00 -2.52 -5.13; Ni 2.52 0.00 -5.13; Ni -2.52 0.00 -5.13; Ni 0.00 2.52 -5.13; Ni 1.27 -1.27 -3.30; Ni -1.27 -1.27 -3.30; Ni -1.27 1.27 -3.30; Ni 1.27 1.27 -3.30; Ni 1.27 -1.27 -6.96; Ni -1.27 -1.27 -6.96; Ni 1.27 1.27 -6.96; Ni -1.27 1.27 -6.96"}}], "run_times": ["rev-vdW-DF2 single points on a crystal at several volumes in VASP (1 atoms): 356 s on 16 vCPUs (AMD EPYC).", "RPBE single points on a crystal at several volumes in VASP (1 atoms): 41 s on 16 vCPUs (AMD EPYC).", "BEEF-vdW single points on a crystal at several volumes in VASP (1 atoms): 380 s on 16 vCPUs (AMD EPYC).", "r²SCAN+rVV10 single points on a crystal at several volumes in VASP (1 atoms): 106 s on 16 vCPUs (AMD EPYC).", "a search with the learned potential PET-MAD, 5 runs (63 atoms): 50 to 87 s each on 16 vCPUs (AMD EPYC, Intel Xeon).", "rev-vdW-DF2 relaxation of a slab in VASP, with the learned potential PET-MAD choosing the steps, 7 runs (63 atoms): 1,589 to 9,542 s each on 16 vCPUs (AMD EPYC, Intel Xeon).", "rev-vdW-DF2 single point on a slab in VASP, with Bader's charges by critic2, 5 runs (63 atoms): 1,975 to 3,511 s each on 16 vCPUs (AMD EPYC, Intel Xeon).", "RPBE, BEEF-vdW and r²SCAN+rVV10 single points on a slab in VASP, 5 runs (63 atoms): 15,107 to 30,002 s each on 16 vCPUs (AMD EPYC, Intel Xeon).", "a run of VASP, with no result as it stopped with an error: 36,881 s on 16 vCPUs (AMD EPYC).", "rev-vdW-DF2 relaxation of a molecule, and its single points in four functionals, in VASP, 2 runs (2 to 4 atoms): 132 to 213 s each on 16 vCPUs (AMD EPYC)."]}